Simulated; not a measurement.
{"formula": "Ca5Al2P6", "space_group": "Pbam", "property": "electronic permittivity and Born charges", "method": {"name": "HSE06 perturbation theory, with the ions held, on the structure from r²SCAN", "program": "dft", "known_error": "In our tests of HSE06 on 19 crystals without moments, the electronic permittivity was typically 2% from the measured one, and at worst 35% too low."}, "notes": ["The structure's stability wasn't tested in HSE06."], "caution": "Some of these results are doubtful; see the notes after them.", "values": {"electronic_permittivity": null, "refractive_index": null, "principal_refractive_indices": null, "birefringence": null, "reflectance_below_the_gap": null, "electronic_polarisability_Å3_per_formula_unit": null, "electronic_permittivity_tensor": null, "born_charges_e": null}, "structure": {"cell": {"a": 11.111, "b": 12.765, "c": 4.026}, "sites": [["Ca", "2a", 0, 0, 0], ["Ca", "4g", 0.0891, 0.2536, 0], ["Ca", "4g", 0.1782, 0.5101, 0], ["Al", "4h", 0.1707, 0.7115, 0.5], ["P", "4g", 0.1592, 0.8134, 0], ["P", "4h", 0.0139, 0.4121, 0.5], ["P", "4h", 0.1594, 0.1008, 0.5]], "relaxed_in": "r²SCAN", "starting_structure": "a calculated one from the Alexandria database"}, "ground_state": {"method": "r²SCAN", "program": "dft", "energy_above_hull_meV_per_atom": 12, "magnetic_order": "none"}, "notes_on_the_results": {"notes": ["Those differ slightly, which adds to the error of any difference between the runs, and can by itself fail a check.", "The numbers that follow are only as calculated, and are too unsure to count as results. The response to a field didn't converge with the k-points of our usual mesh, and no finer one was run.", "Electronic permittivity ε∞, with the ions held: 7.53 along a, 8.02 along b and 7.60 along c, with a mean of 7.72. Well below the gap and above the vibrations, the mean gives a refractive index of 2.778, and the birefringence is 0.088.", "Born charges in e, as means over directions, with their range over an element's sites: Ca +2.17 to +2.58, Al +2.14, P −3.03 to −2.18.", "Where the gap without exact exchange is narrow or closed, as it is here, HSE06's electronic permittivity can be far off.", "The remaining notes are on the crystal's structure and ground state.", "At its size, the gap in r²SCAN is typically 20 to 40% too narrow, by our tests, and can be under half the real one."]}, "run_times": {"this_property": ["HSE06 single point (26 atoms, 20 k-points): 33 s on 16 vCPUs (Intel Xeon).", "HSE06 DFPT permittivity and Born charges with their ground state (26 atoms, 20 k-points): 34 min on 32 vCPUs (Intel Xeon).", "r²SCAN DFPT permittivity and Born charges with their ground state (26 atoms, 20 k-points): 2.6 min on 16 vCPUs (Intel Xeon).", "r²SCAN DFPT permittivity and Born charges with their ground state (26 atoms, 48 k-points, 144-point k-mesh for the density and further k-points of its own for the field's response): 3.6 min on 16 vCPUs (AMD EPYC).", "Together these used 20 vCPU-hours."]}}